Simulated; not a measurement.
{"formula": "CuSbS2", "space_group": "Pnma", "property": "the electronic and static permittivities, Born charges and optical vibrations at Γ", "method": {"name": "the dielectric response, starting from the crystal as relaxed in r²SCAN", "program": "our DFT code", "run_in": "r²SCAN", "as_run": ["Our DFT code calculated the response to a field and the vibrations at Γ by perturbation theory in r²SCAN, for the relaxed crystal. The k-mesh may be coarse for the vibrations. It wasn't refined further, since a small error in their forces would change the static permittivity by under 4%."], "by_quantity": ["birefringence: r²SCAN, of the electrons alone, at long wavelengths; in size", "refractive index: r²SCAN, of the electrons alone, at long wavelengths"], "in_general": "Perturbation theory gives the electronic permittivity and, except in most magnets, the Born charges. Where it can't take the ground state's functional, another stands in. Harmonic vibrations give the ions' part. Against measurements, r²SCAN's electronic permittivity was typically 5% off (HSE06's 2%), at worst 31% high or 66% low, and the top frequency 3%. Across 120 crystals, r²SCAN's static permittivity was typically 4% off below 20, and 21% above. Our DFT code gives the electrons' response and force constants. A repeat uses VASP. Our own scripts take slopes where runs give only forces or Berry phases, impose symmetry and sum rules, find the modes, and apply Gonze and Lee's formulas.", "caveats": ["In our tests r²SCAN's ε∞ was 7% above measurement in GaAs, but 29% in Cu₂O, whose band edge has d states."]}, "notes": ["Our DFT code calculated the response to a field and the vibrations at Γ by perturbation theory in r²SCAN, for the relaxed crystal. The k-mesh may be coarse for the vibrations. It wasn't refined further, since a small error in their forces would change the static permittivity by under 4%."], "caution": "Some of these results are doubtful; see the notes after them.", "structure": {"cell": {"a": 6.083, "b": 3.791, "c": 14.562}, "sites": [["Cu", "4c", 0.2468, 0.25, 0.1737], ["Sb", "4c", 0.27, 0.25, 0.9338], ["S", "4c", 0.1219, 0.25, 0.3219], ["S", "4c", 0.3772, 0.25, 0.5998]], "relaxed_in": "r²SCAN", "starting_structure": "a measured one from the Crystallography Open Database"}, "values": {"electronic_permittivity": 11.98, "static_permittivity": 21.3, "refractive_index": 3.462, "birefringence": 0.172, "lowest_optical_vibration_at_Γ_in_cm⁻¹": 35, "highest_vibration_at_Γ_without_the_longitudinal_shift_in_cm⁻¹": 340, "highest_vibration_at_Γ_with_the_longitudinal_shift_in_cm⁻¹": 346}, "notes_on_the_results": {"notes": ["Electronic permittivity ε∞, with the ions held: 11.44 along a, 12.64 along b and 11.87 along c, with a mean of 11.98. Well below the gap and above the vibrations, the mean gives a refractive index of 3.462, and the birefringence is 0.172. Light that passes straight through the layers has indices of 3.383 and 3.555, which differ by 0.172. In r²SCAN, whose gaps are usually too narrow, the least direct gap is only 0.99 eV, so the index and the figures that follow from it may be too large. In our tests r²SCAN's ε∞ was 7% above measurement in GaAs, but 29% in Cu₂O, whose band edge has d states.", "Born charges in e, as means over directions: Cu +0.65 (principal values +0.46, +0.71 and +0.79), Sb +3.42 (principal values +1.80, +3.71 and +4.76), S1 −1.83 (principal values −3.51, −1.39 and −0.58), S2 −2.25 (principal values −2.75, −2.05 and −1.96).", "Static permittivity, with the ions free and the cell held: 14.1 along a, 33.1 along b and 16.6 along c, with a mean of 21.3. For a field straight across the layers it is 16.6. Of the 9.29 that the ions add to the mean, 3.86 comes from the vibration at 64 cm⁻¹ (kinetic energy 48% Cu, 40% Sb and 12% S), 2.96 from that at 203 cm⁻¹ (74% S and 16% Cu) and 1.37 from that at 167 cm⁻¹ (79% S and 21% Sb). The polar vibrations' mean frequency, weighted by what each adds and taken over inverse squares, is 92 cm⁻¹.", "Optical vibrations at Γ, without the longitudinal shift, run from 35 to 340 cm⁻¹, and number 45. The lowest one's kinetic energy is 74% Sb, 15% S and 11% Cu, and the highest one's 88% S and 12% Sb. With the field that a long polar wave brings, the highest frequency in any direction is 346 cm⁻¹."], "on_the_method": {"caveats": ["In r²SCAN, whose gaps are usually too narrow, the least direct gap is only 0.99 eV, so the index and the figures that follow from it may be too large."]}}, "run_times": {"this_calculation": ["Our DFT code, r²SCAN DFPT Γ-point phonons, permittivity and Born charges with their ground state (16 atoms, 80 k-points, 448-point k-mesh for the field's response in a reduced basis): 14 min on 16 vCPUs (AMD EPYC)."]}}